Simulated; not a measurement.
{"formula": "As2Se5", "space_group": "Fdd2", "property": "second-order optical susceptibility", "method": {"name": "r²SCAN perturbation theory to third order, for the electrons at low frequency with the ions held, on the structure from r²SCAN+rVV10", "program": "The DFT code, with our own scripts for the figures over directions", "known_error": "In our tests on 17 crystals with gaps over 1.5 eV in r²SCAN, a main entry was typically 15% from the one measured with infrared light and at worst 3 times it, in NaNO₂, and small entries were far rougher."}, "notes": ["The response has local fields but no excitons, and keeps r²SCAN's own gap, which is about 1.9 eV on its k-mesh, though a mesh can miss the band edges.", "d is half of χ⁽²⁾, in Voigt's notation with x, y and z along a, b and c. Symmetry, and Kleinman's at low frequency, gives the entries that aren't listed, and all change sign in the inverted crystal.", "A powder's d is Kurtz and Perry's root mean square over orientations, which ignores phase matching. The largest d is a size, without its sign.", "The remaining notes are on the crystal's structure and ground state.", "The gap in r²SCAN+rVV10 is typically 20 to 30% too narrow, by our tests."], "caution": "The crystal's structure or ground state is in some doubt; see the notes after the results.", "structure": {"cell": {"a": 11.791, "b": 21.686, "c": 6.703}, "sites": [["As", "16b", 0.1293, 0.1135, 0], ["Se", "8a", 0, 0, 0.2806], ["Se", "16b", 0.0682, 0.1075, 0.6579], ["Se", "16b", 0.0903, 0.2555, 0.3228]], "relaxed_in": "r²SCAN+rVV10", "starting_structure": "a calculated one from the Open Quantum Materials Database"}, "values": {"powder_d_pm_per_V": 24.3, "largest_d_with_pump_and_harmonic_polarised_alike_pm_per_V": 33.3, "light_polarised_for_that_d": "at θ = 51° from z and φ = 0° from x", "d_pm_per_V": {"d32": 29.8, "d31": -26.3, "d33": -13.1}, "refractive_indices_for_light_polarised": {"along a": 2.651, "along b": 2.465, "along c": 2.455}, "miller_ratio_pm_per_V": 0.156}, "measured": ["Measured on As2Se5 (amorphous, glass): refractive index 2.653 (at 5000 nm)."], "ground_state": {"method": "r²SCAN+rVV10", "program": "dft", "energy_above_hull_meV_per_atom": 56, "magnetic_order": "none"}, "notes_on_the_results": {"notes": ["Miller's ratio is the powder's d over the cube of the mean linear susceptibility. The run bounds its own numerical error at 0.40 pm/V in an entry of d.", "The remaining notes are on the crystal's structure and ground state.", "Another structure of this formula, one built by analogy with a form of P₂Se₅, in space group P2_1/c, made of separate As₂Se₅ molecules, lies 9 meV per atom below the crystal."]}, "run_times": {"this_property": ["r²SCAN DFPT Raman tensors and χ⁽²⁾ with their ground state (14 atoms, 24 k-points, 72-point k-mesh for the density and further k-points of its own for the field's response): 4.2 min on 16 vCPUs (Intel Xeon)."]}}